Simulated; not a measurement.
{"formula": "Sr2Pd3Sn4Bi", "space_group": "P-4m2", "property": "Bader charges", "method": {"name": "r²SCAN, with Bader's analysis of the density", "program": "our DFT code", "known_error": "In our tests on over 100 crystals, our DFT code's and VASP's mean charges of an element differed by 0.01 e in the median, and by about 0.3 e at most, in perchlorates, where our DFT code's match a calculation with all the electrons."}, "notes": ["Sites are numbered by element in the order of the structure's list, and are given only where an element's atoms differ by 0.05 e or more.", "A Bader charge is not an oxidation state: in a salt it's usually smaller, and in an alloy it also counts how the atoms share the space.", "Our own script averages the atoms' charges, and gives any maximum of the density on a bond between two like atoms of a non-metal or metalloid to those atoms.", "Electrons between the atoms, as in an electride, count as an atom's unless the density has a maximum there.", "The values leave out spin–orbit coupling."], "values": {"mean_charges_e": {"Sr": 1.41, "Pd": -0.9, "Sn": 0.01, "Bi": -0.15}, "charges_of_unlike_sites_e": {"Pd1": -0.66, "Pd2": -1.02, "Sn1": 0.15, "Sn2": 0.15, "Sn3": -0.14}, "mean_basin_volumes_Å3": {"Sr": 20.4, "Pd": 25.2, "Sn": 26.4, "Bi": 30.3}}, "structure": {"cell": {"a": 4.642, "c": 11.7}, "sites": [["Sr", "2g", 0, 0.5, 0.265], ["Pd", "1a", 0, 0, 0], ["Pd", "2g", 0, 0.5, 0.621], ["Sn", "1c", 0.5, 0.5, 0.5], ["Sn", "1d", 0, 0, 0.5], ["Sn", "2g", 0, 0.5, 0.844], ["Bi", "1b", 0.5, 0.5, 0]], "relaxed_in": "r²SCAN", "starting_structure": "a calculated one from the Alexandria database"}, "ground_state": {"method": "r²SCAN", "program": "our DFT code", "energy_above_hull_meV_per_atom": 112, "magnetic_order": "none"}, "run_times": {"this_property": ["Our DFT code, r²SCAN single point with Bader charges (10 atoms, 384 k-points): 65 s on 4 vCPUs (Intel Xeon)."]}}